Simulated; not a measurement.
{"formula": "La2Ni16Cu", "space_group": "R3m", "property": "relaxed structure and formation energy", "method": {"name": "r²SCAN", "program": "dft", "known_error": "On magnetic metals in our tests, it missed measured formation enthalpies by 0.08 eV per atom and volumes by 2% on average. Its competing phases and elements may have used any of our builds. Put on one zero, their energies agreed within 0.13 meV per atom in nine of ten, but about one magnetic run in fifty ended in another state."}, "notes": ["A learned potential took the relaxation's first steps, and DFT finished it. No distortion of lower symmetry was looked for, except any that an order of spins or orbitals brings, so the crystal may be unstable against one.", "The hull is built from a list of measured and predicted phases of these elements, in the same method. Most of those were relaxed by a learned potential and then loosely by DFT, which in a few left the potential's cell as it was.", "In our tests the cohesive energies of 22 transition metals missed by 0.4 eV per atom on average, and a compound carries its elements' errors in proportion.", "The states at the Fermi level are averaged over about 0.1 eV.", "A label such as La1 counts that element's sites, in the structure's order.", "The formation energy is relative to double hcp La, ferromagnetic fcc Ni and fcc Cu.", "Our list of phases has no other structure of this formula, so none was compared.", "r²SCAN can give a metal moments that are too large, or that the real one lacks, and can choose the wrong order."], "values": {"formation_energy_eV_per_atom": -0.123, "energy_above_hull_meV_per_atom": 25, "cohesive_energy_eV_per_atom": 4.66, "band_gap_eV": 0.0, "states_at_fermi_level_per_eV_per_atom": 1.02, "unenhanced_sommerfeld_coefficient_mJ_per_K2_per_mol_of_atoms": 2.42, "density_g_per_cm3": 8.75, "volume_Å3_per_atom": 12.8, "magnetic_order": "ferromagnetic", "kind_of_order_is_decided_in_this_method": true, "net_moment_μB_per_formula_unit": 7.85, "dimensions_of_bonding": 3, "is_polar": true, "nearest_neighbours_Å": {"Ni–Cu": 2.36, "Ni–Ni": 2.36, "La–Ni": 2.94, "La–Cu": 2.97}, "neighbours": {"La1": "1 Cu at 2.97 Å, 18 Ni at 3.00 to 3.23 Å and 1 La at 3.80 Å", "La2": "19 Ni at 2.94 to 3.19 Å and 1 La at 3.80 Å", "Ni1": "1 Cu at 2.36 Å, 12 Ni (3 at 2.53, 3 at 2.57 and 6 at 2.67 Å) and 1 La at 2.94 Å", "Ni2": "8 Ni at 2.41 to 2.59 Å, 1 Cu at 2.56 Å and 3 La (1 at 3.03, 1 at 3.10 and 1 at 3.18 Å) [distorted icosahedron]", "Ni3": "9 Ni at 2.36 to 2.53 Å, 1 Cu at 2.57 Å and 2 La at 3.19 and 3.23 Å [icosahedron]", "Ni4": "9 Ni at 2.39 to 2.59 Å and 3 La (1 at 3.01, 1 at 3.10 and 1 at 3.18 Å) [distorted icosahedron]", "Ni5": "9 Ni at 2.36 to 2.67 Å, 1 Cu at 2.67 Å and 2 La at 3.00 Å [distorted icosahedron]", "Cu": "13 Ni at 2.36 to 2.67 Å and 1 La at 2.97 Å"}, "lowest_mixture_of_other_formulas": [{"formula": "LaNi5", "space_group": "P6/mmm", "share_of_atoms": 0.632, "formation_energy_eV_per_atom": -0.235, "structure_is_from": "the Materials Project"}, {"formula": "Ni", "share_of_atoms": 0.316}, {"formula": "Cu", "share_of_atoms": 0.053}], "energy_above_that_mixture_meV_per_atom": 25}, "structure": {"cell": {"a": 8.357, "c": 12.06}, "sites": [["La", "3a", 0, 0, 0], ["La", "3a", 0, 0, 0.315], ["Ni", "3a", 0, 0, 0.5587], ["Ni", "9b", 0.1639, 0.8361, 0.8344], ["Ni", "9b", 0.1653, 0.8347, 0.4898], ["Ni", "9b", 0.1689, 0.8311, 0.1459], ["Ni", "18c", -0.0002, 0.2865, 0.6565], ["Cu", "3a", 0, 0, 0.7541]], "relaxed_in": "r²SCAN", "before_relaxation": {"source": "a calculated one from the Alexandria database", "space_group": "R3m", "cell": {"a": 8.416, "c": 12.195}, "sites": [["La", "3a", 0, 0, 0], ["La", "3a", 0, 0, 0.3163], ["Ni", "3a", 0, 0, 0.558], ["Ni", "9b", 0.1647, 0.8353, 0.8357], ["Ni", "9b", 0.1656, 0.8344, 0.4907], ["Ni", "9b", 0.1686, 0.8314, 0.1462], ["Ni", "18c", 0.0001, 0.2893, 0.6573], ["Cu", "3a", 0, 0, 0.754]]}}, "notes_on_the_results": {"notes": ["The relaxed crystal is itself among the listed phases, one from Alexandria."]}, "run_times": {"relaxation_and_ground_state": ["The learned potential PET-OMat, first guess at the structure, which DFT may not use (19 atoms): 12 s on 4 vCPUs (AMD EPYC).", "r²SCAN single point, 2 runs (19 atoms): 60 s (200 k-points, light settings) and 67 s (50 k-points, spin-polarised) on 4 vCPUs (Intel Xeon).", "r²SCAN single point, 14 runs (19 atoms): from 38 s to 1.9 min (both of those: 200 k-points, spin-polarised, light settings) on 16 vCPUs (Intel Xeon), summing to 13 min.", "r²SCAN relaxation, 2 runs (19 atoms, 175 k-points, 4 steps): 26 s and 47 s (spin-polarised) on 16 vCPUs (Intel Xeon).", "r²SCAN single point with band energies (19 atoms, 400 k-points, bands at 110 k-points, spin-polarised): 1.8 min on 16 vCPUs (Intel Xeon).", "Together these used 4.3 vCPU-hours."]}}